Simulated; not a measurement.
{"subject": "Diffusion of one Ni adatom on Ni(111) under 3% of biaxial tension", "series": ["Adatoms on Ni(111) under 3% of biaxial tension, in which the adatom changes", "Ni adatoms on Ni(111), under strain, in which the biaxial strain changes"], "substrate": "The cell has Ni₆₄ and one adatom, in 10.35 × 10.35 Å at 60°, and is 22.0 Å high. It was cut from the fcc crystal (a = 3.554 Å in RPBE), with close-packed rows along x, and its lowest 32 atoms are held. In RPBE the slab's moments of over 0.3 μB are all parallel. The clean slab was relaxed in each semilocal method, also from one random shake, which found nothing lower by over 0.02 eV. No other reconstruction was tried, whatever the real face does.", "method": {"RPBE": "Plane-wave PAW in the DFT code, with a cutoff of 420 eV (the middle of a smooth one), 3 × 3 k-points centred on Γ, Gaussian smearing of 0.15 eV extrapolated to zero, and a dipole correction. Spin is collinear, with a free moment. Each site and saddle is converged to 0.03 eV/Å on DFT's own forces, and each saddle's DFT curvature along its path is negative or nearly zero, unless a doubt says otherwise. Forces had an SCF tolerance of 1e-6 eV an atom, which is looser than the default. Each energy had the default, and the program's search for lower electronic states. In a magnetic slab that search keeps the order of the slab's moments.", "r²SCAN+rVV10": "Converged in the same way at its own lattice constant (-2.5%), with a cutoff of 510 eV. Its points began at RPBE's, and it had no search of its own for other sites or paths.", "search": "The learned potential PET-OMat-S v1.0.0, corrected to this case's 12 RPBE points, proposed the structures. From 6 unlike places it found 2 sites and traced 1 path between sites, and 4 exchanges with one surface atom, of which DFT followed the lowest if it came within about 0.6 eV of the hops. Every energy here is DFT's, but which sites a saddle joins, and the stability of each point in other directions, rest on that corrected potential.", "left_out": "The energies have no zero-point or thermal part, and no spin–orbit coupling. The cell is neutral, and the surface has no defects but those named."}, "known_errors": ["No measurement on a strained, capped, alloyed or partly covered metal was compared. Against 87 measured barriers on flat faces, mostly of metals, r²SCAN+rVV10's median error is 26% (0.08 eV), more often too high than too low, which misses our mark of 20%. Between cases that share an adatom or a substrate and differ by over 0.1 eV, it has the right order in 169 of 186 pairs, with a mean error of 47% of the mean difference. The measurements have errors too, and those of different laboratories sometimes differ severalfold. On the 67 that all three have, the median errors are 25% in r²SCAN+rVV10, 26% in PBEsol and 19% in RPBE.", "Against 26 measured adsorption energies of metal atoms, nearly all on metals, r²SCAN+rVV10's median error is 26% (0.53 eV; always guessing the measured median gives 15%), and it binds too strongly in 21. That misses our mark of 10%.", "A harder search from other starts, begun on another potential, was made for 24 random cases of this sort. It changed none of 31 barriers by over 0.03 eV, and 2 more had a value in only one of the searches. Rearranged structures are only met by chance, and it met one over 0.1 eV below the usual search's lowest in 1 of those cases. In one its lowest site was 1.6 eV (20%) higher.", "In 15 random cases on flat metals, two more layers with a finer k-mesh and more vacuum changed barriers by a mean of 0.01 eV (2% of their mean size) and at most 0.03 eV, and adsorption energies by a mean of 0.04 eV (1% or less of their mean size) and at most 0.14 eV. In 1 case the larger cell gave no barrier. In one more the two cells' lowest sites were unlike structures, 2.8 eV apart.", "In 11 random cases on flat metals, a wider cell changed barriers by a mean of 0.01 eV (3% of their mean size) and at most 0.07 eV, and adsorption energies by a mean of 0.04 eV (1% of their mean size) and at most 0.11 eV. In one more the two cells' lowest sites were unlike structures, 1.1 eV apart."], "meanings": "An adsorption energy is from the clean slab and the free atom, and is negative where the atom binds. A barrier for hopping is the highest saddle on the lowest route that was found from the adatom's lowest site to a copy of it, less that site's energy. A structure counts as rearranged, and not as a site, if an atom of the slab has left its place, or if the adatom lies over 2 Å below where it would touch the slab from above (by covalent radii).", "energies_eV": {"barrier for hopping, in the easiest direction": {"RPBE": 0.095, "r²SCAN+rVV10": 0.089}, "adsorption energy": {"RPBE": -3.117, "r²SCAN+rVV10": -3.574}}, "rates_per_second": {"about": "At 25, 100, 250 and 400 °C, for crossing one copy of that saddle from the site that its barrier counts from, by transition-state theory with no tunnelling or recrossing. Every method takes RPBE's prefactors, which treat the adatom alone, on a held slab, as a quantum harmonic oscillator. The prefactors haven't been checked against measurements, and an error of 0.1 eV in a barrier changes a rate 49-fold at 25 °C and 5.6-fold at 400 °C.", "hopping, in the easiest direction": {"prefactor": "2.4e12, 2.4e12, 2.4e12, 2.4e12 (from vibrations of 3.2, 3.2 and 5.9 THz at the site, and 4.2 and 6.0 THz across the saddle)", "RPBE": "5.9e10, 1.2e11, 2.9e11, 4.6e11", "r²SCAN+rVV10": "7.4e10, 1.5e11, 3.3e11, 5.1e11"}}, "routes_in_RPBE": {"barrier for hopping, in the easiest direction": "Routes of this height span the whole plane. On the corrected potential one of them has 2 moves, of 1.5 and 1.5 Å, and advances by (2.6, 0.0) Å."}, "sites_and_saddles_in_RPBE": {"lowest site": {"place": "an hcp hollow (above an atom of the second layer)", "nearest_neighbours_A": "3 Ni at 2.32", "height_over_the_clean_slab's_outermost_atom_A": 1.75, "most_displaced_atom_of_the_slab": "Ni, by 0.06 Å", "adatom's_Bader_charge_e": 0.04, "adatom's_Hirshfeld_moment_muB_along_the_top_layer's": 0.93, "change_in_the_work_function_eV": -0.32, "atoms_around_the_adatom_A": "Ni 0.00 0.00 0.00; Ni -1.34 0.77 -1.73; Ni 0.00 -1.55 -1.73; Ni 1.34 0.77 -1.73; Ni -2.58 -1.49 -1.73; Ni 2.59 -1.49 -1.73; Ni 0.00 2.99 -1.73; Ni 0.00 0.00 -3.74"}, "saddle of the hop": {"energy_over_the_lowest_site_eV": 0.095, "place": "a bridge", "nearest_neighbours_A": "2 Ni at 2.27, 1 Ni at 2.69", "height_over_the_clean_slab's_outermost_atom_A": 1.74, "most_displaced_atom_of_the_slab": "Ni, by 0.13 Å", "adatom's_Bader_charge_e": 0.04, "adatom's_Hirshfeld_moment_muB_along_the_top_layer's": 0.91, "change_in_the_work_function_eV": -0.31, "adatom's_rough_share_of_the_motion_along_the_path": 0.96, "atoms_around_the_adatom_A": "Ni 0.00 0.00 0.00; Ni 1.42 -0.02 -1.77; Ni -1.42 -0.02 -1.77; Ni 0.00 2.11 -1.66; Ni 0.00 -2.17 -1.66; Ni 0.00 -0.77 -3.72; Ni 2.61 2.23 -1.73; Ni -2.61 2.23 -1.73; Ni 2.61 -2.28 -1.73; Ni -2.61 -2.28 -1.73"}, "other site 1": {"energy_over_the_lowest_site_eV": 0.009, "place": "an fcc hollow (above no atom of the second layer)", "nearest_neighbours_A": "3 Ni at 2.33", "height_over_the_clean_slab's_outermost_atom_A": 1.77, "most_displaced_atom_of_the_slab": "Ni, by 0.05 Å", "adatom's_Bader_charge_e": 0.04, "adatom's_Hirshfeld_moment_muB_along_the_top_layer's": 0.9, "change_in_the_work_function_eV": -0.33, "atoms_around_the_adatom_A": "Ni 0.00 0.00 0.00; Ni 1.33 -0.77 -1.75; Ni -1.33 -0.77 -1.75; Ni 0.00 1.53 -1.75; Ni 0.00 -2.99 -1.75; Ni 2.59 1.49 -1.75; Ni -2.59 1.49 -1.75; Ni 0.00 -1.49 -3.76; Ni 1.29 0.75 -3.76; Ni -1.29 0.75 -3.76"}}, "clean_surface": {"work_function_eV": {"RPBE": 4.76, "r²SCAN+rVV10": 4.82}, "top_layer's_d_band_centre_from_the_Fermi_level_eV": {"RPBE": {"Ni": -1.34}}, "largest_Hirshfeld_moment_of_an_atom_muB": {"RPBE": 0.72, "r²SCAN+rVV10": 0.87}}, "free_atom": {"moment_muB": {"RPBE": 2.0, "r²SCAN+rVV10": 2.0}}, "run_times": ["r²SCAN+rVV10 relaxation of a bulk metal in the DFT code (1 atoms): 9 s on 8 vCPUs (AMD EPYC).", "r²SCAN+rVV10 relaxation of a clean slab (64 atoms): 674 s on 16 vCPUs (AMD EPYC).", "RPBE relaxation of a bulk metal in the DFT code (1 atoms): 8 s on 8 vCPUs (AMD EPYC).", "RPBE relaxation of a clean slab, 2 runs (64 atoms): 36 to 296 s each on 16 vCPUs (AMD EPYC, AMD EPYC 9755).", "search for sites and paths on the learned potential PET-OMat-S v1.0.0 (65 atoms): 166 s on 8 vCPUs (AMD EPYC).", "RPBE single points that steer the search in the DFT code, 3 runs (65 atoms): 88 to 120 s each on 16 vCPUs (AMD EPYC 9755, Intel Xeon).", "search for sites and paths on the learned potential PET-OMat-S v1.0.0, corrected to the DFT points so far, 2 runs (65 atoms): 114 to 147 s each on 8 vCPUs (AMD EPYC).", "RPBE points that settle a minimum, and its search for lower states, in the DFT code, 2 runs (65 atoms): 254 to 352 s each on 16 vCPUs (AMD EPYC, Intel Xeon).", "RPBE points that settle a saddle, and its search for lower states, in the DFT code (65 atoms): 389 s on 16 vCPUs (Intel Xeon).", "RPBE single point of a clean slab, with the search for lower states, in the DFT code (64 atoms): 184 s on 16 vCPUs (AMD EPYC).", "RPBE states of a free atom in the DFT code (1 atoms): 18 s on 8 vCPUs (AMD EPYC).", "RPBE single points for the adatom's vibrations in the DFT code, 2 runs (65 atoms): 272 to 738 s each on 16 vCPUs (Intel Xeon).", "r²SCAN+rVV10 single point of a clean slab, with the search for lower states, in the DFT code (64 atoms): 1,028 s on 16 vCPUs (AMD EPYC).", "r²SCAN+rVV10 states of a free atom in the DFT code (1 atoms): 150 s on 8 vCPUs (AMD EPYC).", "r²SCAN+rVV10 points that settle a minimum, and its search for lower states, in the DFT code, 2 runs (65 atoms): 637 to 1,019 s each on 16 vCPUs (AMD EPYC, Intel Xeon).", "r²SCAN+rVV10 points that settle a saddle, and its search for lower states, in the DFT code (65 atoms): 2,048 s on 16 vCPUs (Intel Xeon)."]}